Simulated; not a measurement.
{"formula": "InN", "space_group": "P6_3mc", "property": "sound speeds, the Debye temperature, and rough estimates of the thermal conductivity", "method": {"name": "Christoffel's equation for sound, starting from the crystal as relaxed in vdW-DF-cx", "program": "VASP 6.6.1", "run_in": "vdW-DF-cx", "by_quantity": ["Debye temperature, longitudinal speed of sound, transverse speed of sound: vdW-DF-cx, from the elastic constants"], "in_general": "The elastic constants, from strained cells in the ground state's own method, give the speeds and the Debye temperature. Cahill's model gives the conductivity of a glass, and Slack's formula a rough one for the crystal, with no scattering calculated and the anharmonicity guessed from Poisson's ratio. In our test on 51 measured crystals, with r²SCAN's elastic constants, Slack's was typically off by a factor of 2.6, either way. The ground state's own program gives the stresses. Our own scripts fit the elastic constants to them, and apply the published formulas."}, "values": {"longitudinal_sound_speed_of_a_polycrystal_in_km/s": 5.42, "shear_sound_speed_of_a_polycrystal_in_km/s": 2.75, "Debye_mean_of_the_sound_speeds_in_km/s": 3.07, "highest_sound_speed_in_any_direction_in_km/s": 5.61, "lowest_sound_speed_in_any_direction_in_km/s": 2.58, "acoustic_impedance_of_a_polycrystal_in_MRayl": 37.2, "Debye_temperature_from_the_elastic_constants_in_K": 366, "least_lattice_thermal_conductivity_at_300_K_by_Cahill's_model_in_W/(m_K)": 0.87, "lattice_thermal_conductivity_at_300_K_by_Slack's_formula_in_W/(m_K)": null}, "structure": {"cell": {"a": 3.544, "c": 5.73}, "sites": [["In", "2b", "1/3", "2/3", 0], ["N", "2b", "1/3", "2/3", 0.3786]], "relaxed_in": "vdW-DF-cx", "starting_structure": "a measured one from the Crystallography Open Database"}, "notes_on_the_results": {"notes": ["Sound, from the elastic constants by VASP's vdW-DF-cx: in a polycrystal 5.42 km/s lengthwise and 2.75 in shear, from a bulk modulus of 133 GPa, a shear modulus of 51.8 GPa and a density of 6.86 g/cm³. Its acoustic impedance is 37.2 MRayl.", "The three waves' speeds in km/s are 5.51, 2.75 and 2.58 along a; 5.61, 2.58 and 2.58 along c. Over all directions they range from 2.58 to 5.61.", "Debye temperature: 366 K, from a mean speed of 3.07 km/s, which is over the single crystal's directions and weights the slowest waves most.", "Cahill's model gives 0.87 W/(m K) at 300 K for the conductivity that its lattice would have as a glass, which is roughly the least that it could have.", "In vdW-DF-cx it is a metal, whose electrons carry and scatter heat, so Slack's estimate is left out."]}, "run_times": {"this_calculation": ["The learned potential PET-OMat, finite-difference Hessian to precondition DFT's relaxation, 4 runs (4 atoms): 8 to 9 s each on 4 vCPUs (AMD EPYC), summing to 35 s.", "VASP, vdW-DF-cx relaxation in a fixed cell for the elastic constants, 4 runs (4 atoms, 5,733 k-points, 3 steps): 2.0 to 8.8 min each on 16 vCPUs (AMD EPYC), summing to 22 min.", "Together these used 5.9 vCPU-hours."]}}